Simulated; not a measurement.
{"formula": "NaBrO3", "space_group": "P2_13", "property": "electronic permittivity and Born charges", "method": {"name": "HSE06 perturbation theory, with the ions held, on the structure from r²SCAN", "program": "dft", "known_error": "In our tests of HSE06 on 19 crystals without moments, the electronic permittivity was typically 2% from the measured one, and at worst 35% too low."}, "notes": ["The indices and the reflectance, at normal incidence, hold well below the gap and above the vibrations, and the polarisability is by Clausius and Mossotti's relation.", "Tensors have x along a and y in the plane of a and b, and a Born tensor is that of the atom at its site's listed position, with a row for each direction of the field.", "The structure's stability wasn't tested in HSE06.", "The remaining notes are on the crystal's structure and ground state.", "The gap in r²SCAN is typically 20 to 30% too narrow, by our tests."], "structure": {"cell": {"a": 6.671}, "sites": [["Na", "4a", 0.0774, 0.0774, 0.0774], ["Br", "4a", 0.4039, 0.4039, 0.4039], ["O", "12b", 0.0058, 0.2147, 0.4017]], "relaxed_in": "r²SCAN", "starting_structure": "a measured one from the Crystallography Open Database"}, "values": {"electronic_permittivity": 2.57, "refractive_index": 1.6, "principal_refractive_indices": [1.605, 1.605, 1.605], "birefringence": 0.0, "reflectance_below_the_gap": 0.054, "electronic_polarisability_Å3_per_formula_unit": 6.1, "electronic_permittivity_tensor": [[2.57, 0, 0], [0, 2.57, 0], [0, 0, 2.57]], "born_charges_e": [{"site": "Na", "mean": 1.17, "tensor": [[1.17, -0.09, 0.14], [0.14, 1.17, -0.09], [-0.09, 0.14, 1.17]]}, {"site": "Br", "mean": 2.5, "tensor": [[2.5, -0.39, -0.12], [-0.12, 2.5, -0.39], [-0.39, -0.12, 2.5]]}, {"site": "O", "mean": -1.22, "tensor": [[-1.1, -0.18, 0.31], [-0.47, -1.19, 0.66], [0.43, 0.18, -1.37]]}]}, "measured": ["The measured refractive index is 1.611, on a powder (Swanson et al., NBS Circular 539, 1955).", "An index that is measured with visible or near-infrared light lies above its long-wavelength limit, and the more so the nearer the light is to the gap.", "Measured: refractive index 1.6268 (cubic, single crystal, at 492 nm).", "Measured: refractive index 1.6168 (cubic, at 589 nm)."], "ground_state": {"method": "r²SCAN", "program": "dft", "energy_above_hull_meV_per_atom": 127, "magnetic_order": "none"}, "run_times": {"this_property": ["HSE06 single point (20 atoms, 3×3×3 k-mesh): 13 s on 16 vCPUs (AMD EPYC).", "HSE06 DFPT permittivity and Born charges with their ground state (20 atoms, 3×3×3 k-mesh, further k-points of its own for the field's response): 73 s on 32 vCPUs (Intel Xeon).", "Together these used 42 vCPU-minutes."]}}